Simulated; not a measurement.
{"formula": "Cu12GeSi3", "space_group": "P4/mmm", "property": "relaxed structure and formation energy", "method": {"name": "r²SCAN", "program": "dft", "known_error": "On alloys and other crystals with few anions or none in our tests, it missed measured formation enthalpies by 0.05 eV per atom and volumes by 1.5% on average. Its competing phases and elements may have used any of our builds. Put on one zero, their energies agreed within 0.13 meV per atom in nine of ten, but about one magnetic run in fifty ended in another state."}, "notes": ["A learned potential took the relaxation's first steps, and DFT finished it. No distortion of lower symmetry was looked for, except any that an order of spins or orbitals brings, so the crystal may be unstable against one.", "The hull is built from a list of measured and predicted phases of these elements, in the same method. Most of those were relaxed by a learned potential and then loosely by DFT, which in a few left the potential's cell as it was.", "In our tests the cohesive energies of 22 transition metals missed by 0.4 eV per atom on average, and a compound carries its elements' errors in proportion.", "The states at the Fermi level are averaged over about 0.1 eV.", "A label such as Cu1 counts that element's sites, in the structure's order.", "The formation energy is relative to fcc Cu, diamond Ge and diamond Si.", "Our list of phases has no other structure of this formula, so none was compared."], "values": {"formation_energy_eV_per_atom": -0.021, "energy_above_hull_meV_per_atom": 54, "cohesive_energy_eV_per_atom": 4.06, "band_gap_eV": 0.0, "states_at_fermi_level_per_eV_per_atom": 0.26, "unenhanced_sommerfeld_coefficient_mJ_per_K2_per_mol_of_atoms": 0.62, "density_g_per_cm3": 8.07, "volume_Å3_per_atom": 11.82, "magnetic_order": "none", "dimensions_of_bonding": 3, "is_polar": false, "nearest_neighbours_Å": {"Cu–Si": 2.53, "Cu–Cu": 2.54, "Cu–Ge": 2.56}, "neighbours": {"Cu1": "4 Ge at 2.56 Å and 8 Cu at 2.62 Å [cuboctahedron]", "Cu2, Cu3 and Cu5": "8 Cu at 2.54 to 2.56 Å and 4 Si at 2.54 to 2.56 Å [cuboctahedron]", "Cu4": "2 Si at 2.53 Å, 8 Cu (2 at 2.54, 4 at 2.56 and 2 at 2.62 Å) and 2 Ge at 2.62 Å [cuboctahedron]", "Ge": "12 Cu (4 at 2.56 and 8 at 2.62 Å) [cuboctahedron]", "Si1 and Si2": "12 Cu at 2.53 to 2.56 Å [cuboctahedron]"}, "shortest_distances_of_other_pairs_Å": {"Si–Si": 3.58, "Ge–Ge": 3.61, "Ge–Si": 3.66}, "lowest_mixture_of_other_formulas": [{"formula": "Cu4Si", "space_group": "P2_13", "share_of_atoms": 0.938, "formation_energy_eV_per_atom": -0.081, "structure_is_from": "our own calculations"}, {"formula": "Ge", "share_of_atoms": 0.062}], "energy_above_that_mixture_meV_per_atom": 54}, "structure": {"cell": {"a": 3.615, "c": 14.474}, "sites": [["Cu", "1a", 0, 0, 0], ["Cu", "1b", 0, 0, 0.5], ["Cu", "2g", 0, 0, 0.2535], ["Cu", "4i", 0, 0.5, 0.1306], ["Cu", "4i", 0, 0.5, 0.3766], ["Ge", "1c", 0.5, 0.5, 0], ["Si", "1d", 0.5, 0.5, 0.5], ["Si", "2h", 0.5, 0.5, 0.2528]], "relaxed_in": "r²SCAN", "before_relaxation": {"source": "a calculated one from the Alexandria database", "space_group": "P4/mmm", "cell": {"a": 3.693, "c": 14.404}, "sites": [["Cu", "1a", 0, 0, 0], ["Cu", "1b", 0, 0, 0.5], ["Cu", "2g", 0, 0, 0.2536], ["Cu", "4i", 0, 0.5, 0.1308], ["Cu", "4i", 0, 0.5, 0.3767], ["Ge", "1c", 0.5, 0.5, 0], ["Si", "1d", 0.5, 0.5, 0.5], ["Si", "2h", 0.5, 0.5, 0.2526]]}}, "notes_on_the_results": {"notes": ["The relaxed crystal is itself among the listed phases, one from Alexandria.", "No lower state came from starting with parallel spins."]}, "run_times": {"relaxation_and_ground_state": ["The learned potential PET-MAD, first guess at the structure, which DFT may not use (16 atoms): 16 s on 4 vCPUs (AMD EPYC).", "r²SCAN single point, 4 runs (16 atoms): from 19 s (50 k-points, spin-polarised) to 37 s (196 k-points, spin-polarised, light settings) on 4 vCPUs (Intel Xeon), summing to 1.9 min.", "r²SCAN single point (16 atoms, 1,176 k-points): 21 s on 16 vCPUs (Intel Xeon).", "r²SCAN relaxation, 2 runs (16 atoms): 8 s (200 k-points, 6 steps) and 39 s (1,176 k-points, 5 steps) on 16 vCPUs (Intel Xeon).", "r²SCAN single point with band energies (16 atoms, 256 k-points, bands at 141 k-points): 22 s on 16 vCPUs (Intel Xeon).", "Together these used 33 vCPU-minutes."]}}